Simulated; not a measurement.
{"formula": "Y2Fe2C3", "space_group": "C2/m", "property": "magnetic ground state among collinear orders", "method": {"name": "r²SCAN", "program": "dft", "known_error": "On metals of V to Ni other than oxides and halides in our tests, it told rightly whether a magnet has a net moment or is an antiferromagnet in 82 of 96, made strong magnets' net moments 14% too large on average, and gave moments to 13 of 22 that have no magnetic order. Its competing phases and elements may have used any of our builds. Put on one zero, their energies agreed within 0.13 meV per atom in nine of ten, but about one magnetic run in fifty ended in another state."}, "notes": ["The moments are spins alone, and a site's is that within a sphere whose radius is about 0.4 of its atom's shortest bond.", "r²SCAN puts the magnetic metals Cr, Fe and Co too low in energy beside many of their compounds, so one that has been made can seem unstable, most of all where that element is among its competing phases.", "Plain r²SCAN's moments in the antiferromagnetic metals that we tested were about right where the measured ones are large, but 1 to 2 μB too high where those are about 2 μB or less. Plain r²SCAN also gives moments, small or large, to many metals that have no magnetic order."], "caution": "Some of these results are doubtful; see the notes after them.", "structure": {"cell": {"a": 10.184, "b": 3.45, "c": 5.452, "beta": 105.65}, "sites": [["Y", "4i", 0.3918, 0, 0.6898], ["Fe", "4i", 0.1562, 0, 0.891], ["C", "2a", 0, 0, 0], ["C", "4i", 0.292, 0, 0.2257]], "relaxed_in": "r²SCAN", "starting_structure": "a calculated one, made by putting other elements into a structure from the Materials Project or the Crystallography Open Database and relaxing it with the learned potential PET-OMat"}, "values": {"magnetic_order": "antiferromagnetic", "kind_of_order_is_decided_in_this_method": true, "net_moment_μB_per_formula_unit": 0.0, "site_moments_μB": {"Fe": [1.72, -1.72]}, "list_of_orders": [{"order": "the ground state's order (spins opposed in half of the Fe–Fe pairs at 2.61 Å, all at 3.68 Å, all at 4.58 Å and all at 6.78 Å)", "energy_meV_per_magnetic_atom": -188}, {"order": "spins opposed in half of the Fe–Fe pairs at 2.61 Å, all at 3.68 Å, all at 4.58 Å and none at 6.78 Å", "energy_meV_per_magnetic_atom": -185}, {"order": "spins opposed in all of the Fe–Fe pairs at 2.61 Å, all at 3.68 Å, all at 4.58 Å and all at 6.78 Å", "energy_meV_per_magnetic_atom": -158}, {"order": "spins opposed in none of the Fe–Fe pairs at 2.61 Å, all at 3.68 Å, all at 4.58 Å and all at 6.78 Å", "energy_meV_per_magnetic_atom": -111}, {"order": "parallel spins (0.9 μB on Fe)", "energy_meV_per_magnetic_atom": 0}]}, "ground_state": {"method": "r²SCAN", "program": "dft", "energy_above_hull_meV_per_atom": 103}, "notes_on_the_results": {"notes": ["By their coarse meshes of k-points, the list's energies can be several meV off.", "Spins are opposed in half of the Fe–Fe pairs at 2.61 Å and in all at 3.45 Å.", "This is the lowest state found from 30 collinear starts. The list's distances and energies, per Fe, are from rougher runs with fewer k-points, on one structure close to the final one. With the two compared states relaxed and with the full k-points, this state lies 95 meV per Fe below the state without moments. The list leaves out further states, from −38 up.", "By our own fit to the orders' energies, the couplings compete. So a non-collinear order, which this search leaves out, may be lower.", "In its magnetic order, a distortion shifts atoms by up to 0.02 Å, which is averaged out in the structure that is given."]}}